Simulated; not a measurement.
{"formula": "C13H8BrI2NO", "space_group": "P-1", "property": "refractive index and optical absorption", "method": {"name": "r²SCAN+rVV10 by independent particles, moved to HSE06's gap, without excitons, local fields, phonons or spin–orbit coupling", "program": "dft", "known_error": "In our tests on three crystals of molecules or rare-gas atoms the refractive index was 6 to 9% too high, partly because their relaxed cells are denser than the measured ones."}, "notes": ["Local fields, which are strong in a molecule or a molecular ion, would lower the index most along its bonds, and can halve the birefringence, though they hardly changed a carbonate's. If p, d or f levels of I form a band edge, spin–orbit coupling mixes them, which can brighten a weak or forbidden transition, though not one that parity forbids, and can shrink the spread between polarisations.", "The onsets rest on HSE06's gap, which is too narrow in such crystals, and leave out excitons, which lower a real edge and so take back much of that error, or reverse it. In our two tests, that gap lay 0.3 and 0.4 eV above the measured edge of absorption.", "Coordinates of k are in the reciprocal axes of the conventional cell.", "The remaining notes are on the crystal's structure and ground state.", "In a crystal of molecules, the gap in r²SCAN+rVV10 was typically 35 to 45% narrower than by G₀W₀ in our tests."], "structure": {"cell": {"a": 7.764, "b": 8.848, "c": 11.212, "alpha": 90.6, "beta": 101.97, "gamma": 113.77}, "sites": [["C", "2i", 0.0055, 0.0928, 0.167], ["C", "2i", 0.0392, 0.3213, 0.3515], ["C", "2i", 0.0665, 0.8481, 0.6427], ["C", "2i", 0.0817, 0.9619, 0.7364], ["C", "2i", 0.107, 0.2621, 0.1629], ["C", "2i", 0.1251, 0.3779, 0.2544], ["C", "2i", 0.2655, 0.041, 0.531], ["C", "2i", 0.3191, 0.9495, 0.3372], ["C", "2i", 0.3506, 0.0786, 0.4265], ["C", "2i", 0.4089, 0.9918, 0.2387], ["C", "2i", 0.4524, 0.7193, 0.6865], ["C", "2i", 0.466, 0.2437, 0.4136], ["C", "2i", 0.4786, 0.8444, 0.7742], ["H", "2i", -0.0062, 0.003, 0.0961], ["H", "2i", 0.0515, 0.4093, 0.4242], ["H", "2i", 0.1608, 0.0944, 0.7354], ["H", "2i", 0.1604, 0.7943, 0.4254], ["H", "2i", 0.2025, 0.5097, 0.2502], ["H", "2i", 0.3047, 0.1457, 0.5992], ["H", "2i", 0.4115, 0.8151, 0.8514], ["H", "2i", 0.4877, 0.3402, 0.4829], ["O", "2i", 0.2088, 0.7924, 0.3471], ["N", "2i", 0.1503, 0.8909, 0.5421], ["I", "2i", 0.287, 0.4719, 0.7095], ["I", "2i", 0.3705, 0.7991, 0.1123], ["Br", "2i", 0.2218, 0.335, 0.0279]], "relaxed_in": "r²SCAN+rVV10", "starting_structure": "a measured one from the Crystallography Open Database"}, "values": {"refractive_index_at_long_wavelengths": 2.0, "electronic_permittivity": 4.01, "refractive_index_at_589_nm": 2.16, "refractive_index_at_589_nm_by_polarisation": {"at 34° from a": 1.67, "at 30° from b": 2.11, "at 34° from c": 2.59}, "birefringence_at_long_wavelengths": 0.677, "birefringence_at_589_nm": 0.918, "abbe_number": 5.8, "onset_of_direct_absorption_at_1_per_μm_eV": 2.85, "onset_above_band_gap_eV": 0.1, "onset_of_direct_absorption_at_10_per_μm_eV": 2.99, "direct_absorption_at_589_nm_per_μm": 0, "efficiency_of_an_ideal_solar_cell_0.5_μm_thick_by_direct_absorption_percent": 6.3}, "ground_state": {"method": "r²SCAN+rVV10", "program": "dft", "energy_above_hull_meV_per_atom": 302, "magnetic_order": "none"}, "notes_on_the_results": {"notes": ["Every transition is moved up by 0.67 eV, which makes the least direct gap 2.79 eV, as in HSE06. The band gap in HSE06 is 2.76 eV, and without phonons nothing is absorbed between the two.", "The transition across r²SCAN+rVV10's least direct gap, at the zone-boundary point k = (0, 0.5, 0), is forbidden or nearly so: its Kane energy 2|p|²/m is under 0.01 eV. The first transition at that point whose mean Kane energy is 1 eV or more lies 0.36 eV higher.", "Some polarisation reaches 1 per μm at 2.81 eV, and at 3.03 eV all of them do, a spread of 0.22 eV. The first polarisation lies at 25° from a and the last nearly perpendicular to the ac plane, 86° apart.", "Up to 10 eV, the mean ε₂, smoothed by 0.1 eV, has peaks of 5.1 at 3.1 eV, 3.3 at 5.2 eV, 3.0 at 7.4 eV and 3.2 at 9.3 eV.", "Sunlight (AM1.5G) offers 3.5 mA/cm² above the band gap of 2.76 eV, of which a film 500 nm thick on a mirror, with no reflection at its front, absorbs 2.8. With only the radiative loss of a perfect absorber with that gap, a film's efficiency would be 6.3%.", "The remaining notes are on the crystal's structure and ground state.", "Its volume ends 6% smaller than in the measured structure from which it began. The calculation leaves out thermal and zero-point expansion."]}, "run_times": {"this_property": ["HSE06 single point with band energies (52 atoms, 18 k-points, bands at 6 k-points): 28 s on 32 vCPUs (AMD EPYC).", "r²SCAN+rVV10 single point with independent-particle optics (52 atoms, 24 k-points, 261 bands, k·p interpolation between the k-points): 34 s on 16 vCPUs (AMD EPYC).", "r²SCAN+rVV10 single point with independent-particle optics (52 atoms, 24 k-points, 1 k-point for the optics, 72 empty bands): 51 s on 16 vCPUs (Intel Xeon).", "Together these used 38 vCPU-minutes."]}}